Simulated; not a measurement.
{"reaction": "Zr(MeCp)(NEt2)3 → Zr(MeCp)(NEt2)2 + NEt2", "what": "Loss of NEt2 from tris(diethylamido)(methylcyclopentadienyl)zirconium as a radical, in the gas", "ligands": {"MeCp": "methylcyclopentadienyl", "NEt2": "diethylamido"}, "about": "Each species is calculated as one uncharged molecule in vacuum, in its lowest form found, whatever its form in a real solid, liquid or vapour. Molecules are chosen to fill series, and some have never been made.", "series": ["Loss of NEt2 from M(MeCp)(NEt2)3 as a radical, in the gas", "Loss of X from Zr(MeCp)X3 as a radical, in the gas", "Loss of NEt2 from Zr(NEt2)3Z as a radical, in the gas"], "method": {"program": "The DFT code, in Gaussian basis sets, with all electrons and scalar relativity (X2C).", "structures": "Shapes, conformers and spins were searched with the learned potential OrbMol-v2. The lowest few of each spin were then relaxed in PBE0-D3(BJ), which also gave the harmonic vibrations. That used x2c-TZVPPall on C and H, and the energies' basis on other atoms.", "energies": "Single points on those structures, each with a search for lower electronic states, in x2c-TZVPPall (quadruple zeta from K on) with added diffuse functions, and with no counterpoise correction. Open shells are unrestricted, and so is a singlet where that lowers it. Each species has the spin that is lowest in ωB97M-V, which is the main method. ωB97M(2) is a double hybrid. Its second-order term can fail badly for a partly filled d shell, above all in the first row.", "thermal_terms": "An ideal gas at 1 bar, of rigid rotors with PBE0-D3(BJ)'s unscaled harmonic vibrations. The entropy of modes under about 100 cm⁻¹ is damped by Grimme's formula. Only one conformer counts, so entropies and free energies of floppy molecules are rough. All the methods share these terms, and the spin–orbit shift.", "charges_and_bond_orders": "Intrinsic charges and spin populations come from the DFT code's own form of intrinsic atomic orbitals, and bond orders are Wiberg–Mayer indices in similar orbitals.", "spin_orbit_coupling": "Its shift is that of self-consistent two-component PBE0, in a triple-zeta basis with spin–orbit core potentials on heavy atoms. A light degenerate radical has its first-order lowering instead, and a free F, Cl or Br atom has its hydride's shift plus that lowering (an atom's from the DFT code's built-in PBE atom)."}, "check_against_measurements": "This reaction counts as unchecked, as the check had too few cases like it. On 30 measured transition metals' bond enthalpies (nearly all to F, Cl or methyl, and none of them to Zr or Hf), ωB97M-V is off by a mean of 18 kJ/mol (4.8%), and passes the marks that were set beforehand.", "check_of_the_search": "Of 139 random reactions that were searched again, with 2.5 times the effort and other random starts, 0 of 263 species and 2 of 32 saddles came out over 4 kJ/mol lower. The largest fall in a barrier was 41 kJ/mol (13%). The reaction enthalpies moved by a mean of 0.1 kJ/mol (0.04%). That leaves out 1 whose repeat hadn't ended.", "products_less_reactants": {"enthalpy_at_298_K_kJ_per_mol": {"ωB97M-V": 342.6, "PBE0-D3(BJ)": 325.0, "r²SCAN-D4": 315.4, "ωB97M(2)": 349.2}, "agreement": "The 4 values agree on its sign. They span 34 kJ/mol, or 10% of ωB97M-V's.", "its_parts_kJ_per_mol": {"ωB97M-V electronic energy": 356.0, "spin–orbit shift": 0.0, "PBE0-D3(BJ) zero-point energy": -15.4, "heating to 298 K": 2.1}, "PBE0-D3(BJ)_entropy_at_298_K_J_per_mol_K": 221, "ωB97M-V_Gibbs_energy_at_1_bar_kJ_per_mol": {"298 K": 277, "500 K": 232, "700 K": 189}, "D3(BJ)_dispersion's_part_of_PBE0's_value_kJ_per_mol": 44.5}, "the_broken_bond_in_PBE0-D3(BJ)": {"ligand": "NEt2", "distances_Å": {"Zr–N": 2.079}, "bond_order": 0.89, "relaxed_force_constant_N_per_m": 251, "ligand's_intrinsic_charge_e": -0.36, "ligand's_Bader_charge_e": -0.61, "electronic_energy_to_part_the_unrelaxed_fragments_kJ_per_mol": 384, "their_relaxation_afterwards_kJ_per_mol": {"the rest": -29, "the ligand": -17}}, "ceilings_on_the_rate": {"method": "A rough ceiling, as no path was searched: the equilibrium constant, times the rate at which the two products would rejoin if every collision of hard spheres 5 Å across did so, and at most kT/h. A barrier to rejoining, a change of spin or the need to line up makes the real rate lower, perhaps by powers of ten. It's the forward rate alone, in the high-pressure limit, so a small molecule at a reactor's pressure can be far slower, and a surface far faster. The rates aren't checked against measurements, and an error of 10 kJ/mol changes one 8-fold at 300 °C. The methods share their entropies, whose error can be tenfold too, and isn't in the spread.", "200 °C": {"log10_of_the_rate_per_s": {"ωB97M-V": -16.6, "PBE0-D3(BJ)": -14.6, "r²SCAN-D4": -13.6, "ωB97M(2)": -17.3}, "spread_across_methods_in_powers_of_ten": 3.7, "in_ωB97M-V": {"set_by": "the products' parting", "ΔH_kJ_per_mol": 341, "log10_of_the_prefactor_of_exp(−ΔH/RT)_per_s": 21.1}}, "300 °C": {"log10_of_the_rate_per_s": {"ωB97M-V": -10.0, "PBE0-D3(BJ)": -8.4, "r²SCAN-D4": -7.6, "ωB97M(2)": -10.6}, "spread_across_methods_in_powers_of_ten": 3.1, "in_ωB97M-V": {"set_by": "the products' parting", "ΔH_kJ_per_mol": 340, "log10_of_the_prefactor_of_exp(−ΔH/RT)_per_s": 20.9}}, "400 °C": {"log10_of_the_rate_per_s": {"ωB97M-V": -5.5, "PBE0-D3(BJ)": -4.1, "r²SCAN-D4": -3.4, "ωB97M(2)": -6.0}, "spread_across_methods_in_powers_of_ten": 2.6, "in_ωB97M-V": {"set_by": "the products' parting", "ΔH_kJ_per_mol": 339, "log10_of_the_prefactor_of_exp(−ΔH/RT)_per_s": 20.8}}}, "species": [{"species": "Zr(MeCp)(NEt2)3", "name": "tris(diethylamido)(methylcyclopentadienyl)zirconium", "formula": "C18H37N3Zr", "spin": "singlet", "starts_relaxed": {"by the learned potential": 64, "by DFT, until clearly higher": 2}, "in_PBE0-D3(BJ)": {"bonds_to_the_centre": [{"ligand": "MeCp", "count": 1, "binds": "by 5 of its 5 possible donor atoms", "distances_Å": {"Zr–C": [2.555, 2.557, 2.563, 2.566, 2.572]}, "sum_of_those_bonds'_orders": 1.01, "ligand's_intrinsic_charge_e": -0.38}, {"ligand": "NEt2", "count": 2, "distances_Å": {"Zr–N": 2.053}, "bond_order": 0.98, "relaxed_force_constant_N_per_m": 273, "ligand's_intrinsic_charge_e": -0.3}, {"ligand": "NEt2", "count": 1, "distances_Å": {"Zr–N": 2.079}, "bond_order": 0.89, "relaxed_force_constant_N_per_m": 251, "ligand's_intrinsic_charge_e": -0.36}], "angles_degrees": {"MeCp–Zr–N": [109, 116, 118], "N–Zr–N": [102, 103, 105]}, "centre's_charge_e": {"intrinsic": 1.35, "Bader": 2.32}, "dipole_moment_D": 0.62, "highest_filled_level_eV": -5.44, "orbital_gap_eV": 5.2, "zero_point_energy_kJ_per_mol": 1385.8, "entropy_at_298_K_J_per_mol_K": 769, "strongest_harmonic_infrared_bands_[cm⁻¹,km/mol]": [[1037, 167], [1396, 158], [2982, 155], [3045, 214], [3119, 283]], "atoms_Å": "Zr 0.000 0.000 0.000; C -1.561 -2.023 -0.239; C -0.428 -2.303 -1.041; C -0.425 -2.487 -2.523; C 0.670 -2.462 -0.168; C 0.222 -2.269 1.155; C -1.164 -2.007 1.109; H -2.560 -1.855 -0.609; H 0.587 -2.451 -2.927; H -0.849 -3.459 -2.788; H -1.021 -1.723 -3.028; H 1.683 -2.683 -0.467; H 0.835 -2.315 2.042; H -1.801 -1.801 1.956; C 1.614 0.239 3.746; C 0.182 0.335 3.237; N 0.092 0.821 1.880; C 0.154 2.273 1.789; C -1.137 2.977 2.176; H 2.114 1.209 3.713; H 2.192 -0.453 3.129; H 1.641 -0.114 4.780; H -0.397 0.976 3.915; H -0.282 -0.652 3.297; H 0.985 2.656 2.398; H 0.407 2.558 0.759; H -1.432 2.739 3.199; H -1.942 2.668 1.508; H -1.027 4.062 2.106; C 3.148 -0.685 -2.523; C 2.000 0.266 -2.220; N 1.796 0.573 -0.820; C 2.922 1.192 -0.153; C 3.300 2.557 -0.712; H 4.112 -0.248 -2.259; H 3.175 -0.922 -3.588; H 3.042 -1.618 -1.966; H 1.070 -0.168 -2.613; H 2.141 1.186 -2.805; H 3.806 0.538 -0.179; H 2.664 1.298 0.902; H 3.650 2.494 -1.745; H 4.102 3.003 -0.121; H 2.440 3.231 -0.690; C -1.397 3.557 -1.731; C -1.036 2.113 -2.059; N -1.390 1.153 -1.031; C -2.810 1.056 -0.771; C -3.641 0.544 -1.941; H -2.476 3.703 -1.650; H -1.035 4.225 -2.516; H -0.947 3.864 -0.785; H -1.490 1.849 -3.026; H 0.044 2.060 -2.213; H -2.960 0.394 0.088; H -3.219 2.027 -0.452; H -4.686 0.421 -1.648; H -3.615 1.235 -2.786; H -3.265 -0.420 -2.291"}}, {"species": "Zr(MeCp)(NEt2)2", "name": "bis(diethylamido)(methylcyclopentadienyl)zirconium", "formula": "C14H27N2Zr", "spin": "doublet", "⟨S²⟩_in_ωB97M-V": 0.752, "starts_relaxed": {"by the learned potential": 48, "by DFT, until clearly higher": 3}, "in_PBE0-D3(BJ)": {"bonds_to_the_centre": [{"ligand": "MeCp", "count": 1, "binds": "by 5 of its 5 possible donor atoms", "distances_Å": {"Zr–C": [2.484, 2.485, 2.506, 2.553, 2.556]}, "sum_of_those_bonds'_orders": 1.17, "ligand's_intrinsic_charge_e": -0.39}, {"ligand": "NEt2", "count": 1, "distances_Å": {"Zr–N": 2.065}, "bond_order": 0.96, "relaxed_force_constant_N_per_m": 264, "ligand's_intrinsic_charge_e": -0.32}, {"ligand": "NEt2", "count": 1, "distances_Å": {"Zr–N": 2.052}, "bond_order": 0.92, "relaxed_force_constant_N_per_m": 255, "ligand's_intrinsic_charge_e": -0.32}], "angles_degrees": {"MeCp–Zr–N": [118, 125], "N–Zr–N": [116]}, "centre's_charge_e": {"intrinsic": 1.03, "Bader": 1.84}, "centre's_intrinsic_spin_population": 1.0, "dipole_moment_D": 0.77, "highest_filled_level_eV": -3.95, "orbital_gap_eV": 3.11, "zero_point_energy_kJ_per_mol": 1017.8, "entropy_at_298_K_J_per_mol_K": 653, "strongest_harmonic_infrared_bands_[cm⁻¹,km/mol]": [[1256, 92], [2946, 179], [2984, 164], [3046, 149], [3123, 170]], "atoms_Å": "Zr 0.000 0.000 0.000; C -1.018 -2.264 0.122; C -1.956 -1.437 0.792; C -2.340 -1.542 2.229; C -2.490 -0.553 -0.165; C -1.895 -0.819 -1.421; C -1.004 -1.900 -1.245; H -0.456 -3.066 0.577; H -3.137 -2.278 2.361; H -2.701 -0.591 2.620; H -1.494 -1.856 2.842; H -3.223 0.216 0.031; H -2.123 -0.321 -2.351; H -0.385 -2.341 -2.012; C 1.225 1.401 3.566; C 1.043 1.800 2.108; N -0.219 1.378 1.522; C -1.385 1.992 2.115; C -1.496 3.490 1.866; H 2.224 1.672 3.912; H 1.098 0.323 3.682; H 0.506 1.899 4.218; H 1.858 1.343 1.533; H 1.186 2.886 2.009; H -1.422 1.806 3.197; H -2.271 1.509 1.698; H -1.487 3.698 0.794; H -2.425 3.881 2.287; H -0.672 4.042 2.323; C 2.683 -2.518 -0.369; C 2.980 -1.153 -0.954; N 1.902 -0.230 -0.735; C 2.185 1.131 -1.127; C 2.408 1.361 -2.616; H 1.812 -2.966 -0.850; H 2.473 -2.441 0.700; H 3.530 -3.191 -0.508; H 3.903 -0.756 -0.499; H 3.200 -1.267 -2.025; H 1.326 1.778 -0.827; H 3.041 1.535 -0.560; H 1.552 0.998 -3.189; H 3.299 0.836 -2.964; H 2.542 2.423 -2.827"}}, {"species": "NEt2", "name": "diethylaminyl radical", "formula": "C4H10N", "smiles": "CC[N]CC", "spin": "doublet", "⟨S²⟩_in_ωB97M-V": 0.754}], "run_times": ["search over shapes, conformers and spins, with the learned potential OrbMol-v2, 3 runs (15 to 59 atoms): 29 to 1,939 s each on 4 vCPUs (AMD EPYC).", "PBE0-D3(BJ) relaxations and vibrations, in the DFT code (59 atoms): 1,094 s on 32 vCPUs (AMD EPYC).", "single points in four functionals, with PBE0's charges and bond orders, in the DFT code (59 atoms): 728 s on 32 vCPUs (AMD EPYC).", "PBE0-D3(BJ) relaxations and vibrations, in the DFT code (44 atoms): 7,541 s on 16 vCPUs (AMD EPYC).", "single points in four functionals, with PBE0's charges and bond orders, in the DFT code (44 atoms): 806 s on 16 vCPUs (AMD EPYC).", "PBE0-D3(BJ) relaxations and vibrations, in the DFT code (15 atoms): 48 s on 4 vCPUs (AMD EPYC).", "single points in four functionals, with PBE0's charges and bond orders, in the DFT code (15 atoms): 64 s on 4 vCPUs (AMD EPYC).", "PBE0 single points without and with spin–orbit coupling, in the DFT code, 2 runs (44 to 59 atoms): 53 to 448 s each on 16 vCPUs (AMD EPYC).", "PBE0 single points without and with spin–orbit coupling, in the DFT code (15 atoms): 57 s on 4 vCPUs (AMD EPYC).", "PBE0-D3(BJ) single points of the two unrelaxed fragments, in the DFT code (44 atoms): 29 s on 16 vCPUs (AMD EPYC)."]}